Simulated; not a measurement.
{"formula": "SrAu5Sb2", "space_group": "Immm", "property": "optical response and colour of a metal", "method": {"name": "r²SCAN", "program": "dft", "known_error": "In our tests on 21 metals, its reflectance near 633 nm missed the measured one by 4 percentage points in the median, but by 19 to 28 in copper, TiN and AuAl₂, and in an earlier test by 38 in VN."}, "notes": ["The spectrum is that of independent particles, without local fields or spin–orbit coupling. The free electrons' damping isn't calculated, but taken as 0.1 eV. The transitions between bands are smeared by 0.1 eV, and their lifetimes, which would smooth peaks and dips, are left out.", "A reflectance is a flat surface's at normal incidence, and the colour is that of its mirror reflection in daylight. They and ε are means over polarisations. The film is free-standing and has that mean ε, and the sunlight is AM1.5G. The sphere is far smaller than the wavelength, and a value for a range is a mean over photon energy.", "r²SCAN puts the filled d bands of Au too high, so any transitions from them begin too low, in a true metal by some tenths of an eV.", "The lowest plasmon is taken as the first energy at which ε₁ rises through zero with an ε₂ under 2, or under 5 if that zero is sharp. The strongest peak of energy loss can lie far higher. Over 8 eV ε₁ often grazes zero, so the plasmon can be many eV wide, and another zero could have counted. Its energy hasn't been tested against measurement."], "structure": {"cell": {"a": 4.452, "b": 7.297, "c": 11.376}, "sites": [["Sr", "2a", 0, 0, 0], ["Au", "2d", 0.5, 0, 0.5], ["Au", "8l", 0, 0.1944, 0.3774], ["Sb", "4j", 0.5, 0, 0.2536]], "relaxed_in": "r²SCAN", "starting_structure": "a calculated one from the Alexandria database"}, "values": {"unscreened_plasma_energy_of_free_electrons_eV": 4.56, "least_unscreened_plasma_energy_over_polarisations_eV": 4.19, "polarisation_of_plasmon_and_onset": "along c", "lowest_plasmon_eV": 10.32, "interband_onset_eV": null, "reflectance_percent": {"450 nm": 49, "550 nm": 55, "633 nm": 58, "650 nm": 58}, "permittivity_at_633_nm": {"ε1": -2.6, "ε2": 21}, "interband_ε2": {"0.5 eV": 35, "0.75 eV": 41, "1 eV": 31, "1.25 eV": 20, "1.5 eV": 19, "2 eV": 20, "3 eV": 11, "5 eV": 5.6}, "plasmonic_quality_−ε1/ε2_at_633_nm": 0.13, "colour_CIELAB": {"L*": 79, "a*": 0, "b*": 6, "C*": 6}, "sunlight_absorbed_by_an_opaque_piece_percent": 42, "daylight_through_a_10_nm_film_percent": 26, "width_of_hyperbolic_range_eV": 0.0, "absorption_of_a_small_sphere_in_water_um2_per_um3": {"400 to 700 nm": 18, "700 to 1350 nm": 6.3}, "mean_interband_ε2_from_800_to_2500_nm": 29}, "ground_state": {"method": "r²SCAN", "program": "dft", "energy_above_hull_meV_per_atom": 65, "magnetic_order": "none"}, "notes_on_the_results": {"notes": ["The free electrons' plasma energy is 4.56 eV (4.5 along a, 4.2 along b and 5.0 along c). The plasmon is given for light polarised along c, where the crystal conducts best. That polarisation's ε₁ first rises through zero at 1.45 eV, but with an ε₂ of 15 that is too damped to count as a plasmon. The lowest zero that is sharp, or has little loss, is the plasmon at 10.32 eV.", "Up to 8 eV, the mean ε₂ of the transitions between bands has a local peak of 42 at 0.8 eV. For light polarised along c, the ε₂ of the transitions between bands is already over 1 at 0.3 eV, the lowest energy that is looked at, so no onset is given. A clear window, in which it stays under 1 just above the plasmon, is looked for only where the plasmon lies under 5 eV.", "At 633 nm, by axis, ε is −4.4 + 14i along a, −9.8 + 22i along b and 6.4 + 26i along c. Depending on the polarisation, it reflects 55% along a, 65% along b and 55% along c, a contrast of 10 points.", "The absorption of a small sphere of it in water has no strong, clear peak between 0.5 and 5 eV, but rises to 83 μm² per μm³ by 5 eV. The sphere's plasmon needs ε₁ near −3.5 and a small ε₂.", "From 2.32 eV to 3.87 eV, ε₁ is negative for one polarisation and positive for another, and that is the widest of several such stretches. But to count as hyperbolic it has to be larger in size than ε₂ in both, and no such range is 0.05 eV wide. Within that stretch it comes nearest at 2.64 eV, where ε is 3.1 + 10i along a, −2.4 + 9.4i along b and −6.7 + 19i along c."]}, "run_times": {"this_property": ["r²SCAN single point with independent-particle optics (8 atoms, 320 k-points, 80-point k-mesh for the optics, 127 bands, k·p interpolation between the k-points): 1.7 min on 4 vCPUs (AMD EPYC)."]}}